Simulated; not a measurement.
{"formula": "ScMg2Co", "space_group": "P4mm", "property": "orbital make-up of the electronic states", "method": {"name": "r²SCAN, with Löwdin's projections of the states", "program": "our DFT code", "known_error": "In our tests on 61 crystals, our DFT code and VASP agreed within 0.05 eV on a centre and 1 point on a share nine times in ten, but another choice of orbitals often changes a share by 10 to 60% of itself, and typically moves a centre by 0.1 eV, or by 0.3 for an early metal's d and 0.7 for a metal's p."}, "notes": ["Our DFT code projects the states on free atoms' orbitals, made orthogonal by Löwdin's method, and our own script averages over energy, so counts and shares are approximate.", "A shell's centre is the mean energy of the middle 80% of its filled states, over all its element's atoms, and its marks are the means around their 10% and 90% points. Its count includes its share of the bonds, so a formally empty shell has one too.", "Energies are from the Fermi level, and states are counted down to −12 eV, or −17 for Sc 3d. A shell may have gaps between its marks, so its centre is a mean and needn't be a level. Weight in a distant band can pull a mark far out, and the centre too.", "Densities of states are of both spins, and are converged to about 5%, except beside narrow peaks and in dips. Those at the Fermi level are averaged over about 0.1 eV, so beside a steep edge they take in its tail.", "The d shell of Sc is wide enough to take in part of the neighbours' states, so its weight in the filled states and at the Fermi level can be too high.", "The remaining notes are on the crystal's structure and ground state.", "r²SCAN puts the magnetic metals Cr, Fe and Co too low in energy beside many of their compounds, so one that has been made can seem unstable, most of all where that element is among its competing phases.", "r²SCAN can give a metal moments that are too large, or that the real one lacks, and can choose the wrong order."], "caution": "Some of these results are doubtful; see the notes after them.", "values": {"filled_shells": {"Sc 3d": {"electrons_per_atom": 2.1, "centre_eV": -1.47, "lower_mark_eV": -3.1, "upper_mark_eV": -0.4}, "Co 3d": {"electrons_per_atom": 8.0, "centre_eV": -1.8, "lower_mark_eV": -2.9, "upper_mark_eV": -0.8}}, "states_at_the_fermi_level_per_eV_per_atom": 0.42, "mean_states_per_eV_per_atom_in_ranges_from_the_fermi_level": {"−1.5 to 0 eV": 0.95, "−0.3 to 0 eV": 0.46, "0 to 0.3 eV": 0.38, "0 to 1.5 eV": 0.5}, "shares_at_the_fermi_level_percent": {"Sc 3d": 31, "Co 3d": 18, "the rest": 51}, "states_at_the_fermi_level_per_eV_per_atom_of_its_element": {"Sc 3d": 0.52, "Co 3d": 0.29}}, "structure": {"cell": {"a": 3.164, "c": 7.632}, "sites": [["Sc", "1a", 0, 0, 0], ["Mg", "1a", 0, 0, 0.3884], ["Mg", "1b", 0.5, 0.5, 0.6817], ["Co", "1b", 0.5, 0.5, 0.1855]], "relaxed_in": "r²SCAN", "starting_structure": "a calculated one from the Alexandria database"}, "ground_state": {"method": "r²SCAN", "program": "our DFT code", "energy_above_hull_meV_per_atom": 76, "magnetic_order": "ferromagnetic"}, "notes_on_the_results": {"notes": ["Within 1.5 eV of the Fermi level the density of states, per eV and atom and averaged over about 0.1 eV, is highest (1.49) at −0.85 eV. Within 1.5 eV of the Fermi level it is lowest (0.37) at +0.45 eV.", "The rest of the states lies in shells that aren't named, such as most elements' outer s, or in no orbital, as between the atoms. At the Fermi level it is so large that the named shells are a poor description. Most metals' empty p shells aren't projected on, so their neighbours' counts and shares take in part of that weight."]}, "run_times": {"this_property": ["Our DFT code, r²SCAN single point with density of states (4 atoms, 605 k-points, 3,969-point k-mesh for the density of states, spin-polarised): 2.3 min on 4 vCPUs (Intel Xeon)."]}}